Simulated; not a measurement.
{"formula": "Cu2CoSnS4", "space_group": "I-42m", "property": "the optical frequencies, with the atoms that move in each", "method": {"name": "lattice dynamics at Γ, starting from the crystal as relaxed in rev-vdW-DF2", "program": "VASP 6.6.1", "run_in": "rev-vdW-DF2", "as_run": ["VASP calculated the vibrations at Γ from displacements in rev-vdW-DF2, for the relaxed crystal, in its magnetic order and averaged over that order's domains."], "in_general": "The harmonic frequencies at the zone centre of the primitive cell are calculated in the ground state's own method and magnetic order, for a metal or an insulator. They leave out the longitudinal shift, anharmonicity and the rest of the zone, so they can't show that a crystal is stable. Against 15 or more crystals' measurements, r²SCAN's and HSE06's highest frequency was typically 2 or 3% off, more if soft. Our DFT code gives the force constants, or VASP the forces on displaced atoms, from which our own scripts take them. The scripts impose the crystal's symmetry and the acoustic sum rule, and find the modes.", "caveats": ["The ground state's runs didn't search the filling of the open d or f shell, so a state of lower energy, perhaps with a gap, may have been missed."]}, "notes": ["VASP calculated the vibrations at Γ from displacements in rev-vdW-DF2, for the relaxed crystal, in its magnetic order and averaged over that order's domains."], "structure": {"cell": {"a": 5.389, "c": 10.641}, "sites": [["Cu", "4d", 0, 0.5, 0.25], ["Co", "2a", 0, 0, 0], ["Sn", "2b", 0, 0, 0.5], ["S", "8i", 0.2294, 0.2294, 0.1313]], "relaxed_in": "rev-vdW-DF2", "starting_structure": "a measured one from the Crystallography Open Database"}, "values": {"lowest_optical_vibration_at_Γ_in_cm⁻¹": 77, "highest_vibration_at_Γ_without_the_longitudinal_shift_in_cm⁻¹": 321}, "notes_on_the_results": {"notes": ["Optical vibrations at Γ in cm⁻¹, each with the element that has the largest share of its kinetic energy: 77 (×2, 46% Cu), 84 (89% Cu), 102 (×2, 51% Cu), 102 (51% Sn), 161 (66% Cu), 167 (×2, 47% Cu), 245 (100% S), 259 (×2, 73% S), 275 (100% S), 299 (89% S), 300 (×2, 83% S), 303 (67% S), 304 (100% S), 316 (×2, 74% S), 321 (76% S).", "Each element's frequency in cm⁻¹, if one of its atoms moved in every primitive cell, all in step, with the other atoms held, as a root mean square over sites and directions: Cu 138, Co 199, Sn 150 and S 267. The root mean square of all the frequencies at Γ, with the three acoustic ones as zero, is 220 cm⁻¹."]}, "run_times": {"this_calculation": ["VASP, rev-vdW-DF2 forces in one displaced cell for Γ phonons, 26 runs (16 atoms, 288 k-points, spin-polarised): 30 min to 3.4 h each on 16 vCPUs, summing to 24 h."]}}